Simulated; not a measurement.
{"formula": "Bi3SbTe6", "space_group": "R-3m", "property": "Mössbauer parameters", "of": {"nucleus": "121Sb"}, "method": {"name": "r²SCAN+rVV10", "program": "dft", "known_error": "In our tests its isomer shifts missed 16 measured ones by 0.5 mm/s on average, and its quadrupole couplings missed 83 measured ones of various elements, three of them Sb's, by 10% in the median."}, "notes": ["The parameters are for atoms at rest. Velocities are for the γ ray of 37.13 keV. The coupling is eQVzz, for the ground level's tabulated quadrupole moment Q of −543 mb (Stone, IAEA, INDC(NDS)-0833, 2021).", "The isomer shift is against InSb, from the density at the nucleus by a straight line that is fitted to the measured shifts of 16 sites. In our tests that line put InSb itself at +0.47 mm/s, and not at zero. How well it ranks similar crystals hasn't been tested.", "Spin–orbit coupling is left out, which can move the gradients at and beside Bi, Sb and Te. In our tests it moved some heavy elements' by next to nothing, and Bi's in Bi₂Se₃ by over half.", "The remaining notes are on the crystal's structure and ground state.", "The ground state's band edges weren't searched for again with spin–orbit coupling, so its gap with that may be too wide. The ground state's two gaps alone don't show whether spin–orbit coupling has inverted the bands.", "Without spin–orbit coupling, the gap in r²SCAN+rVV10 of a compound of Pb, Bi or Po can be far wider than the real one, as it is in PbTe and Bi₂Te₃.", "With spin–orbit coupling a gap in r²SCAN+rVV10 is usually too narrow, unless the bands are inverted, so it needn't be nearer the real one than the gap without."], "structure": {"cell": {"a": 8.737, "c": 31.327}, "sites": [["Bi", "18h", 0.1659, 0.8341, 0.7316], ["Sb", "6c", 0, 0, 0.3972], ["Te", "3a", 0, 0, 0], ["Te", "6c", 0, 0, 0.2126], ["Te", "9e", 0.5, 0, 0], ["Te", "18h", 0.162, 0.838, 0.5481]], "relaxed_in": "r²SCAN+rVV10", "starting_structure": "an ordered model of a disordered alloy, made by putting other elements into a structure from the Materials Project or the Crystallography Open Database and relaxing it with the learned potential PET-OMat"}, "values": {"sites": {"Sb": {"isomer_shift_mm_per_s": -6.13, "quadrupole_coupling_mm_per_s": 0.23, "Vzz_1e21_V_per_m2": -0.53, "asymmetry": 0, "Vzz_axis": "along c"}}}, "ground_state": {"method": "r²SCAN+rVV10", "program": "dft", "energy_above_hull_meV_per_atom": 0, "magnetic_order": "none"}, "notes_on_the_results": {"notes": ["By Löwdin's projections, Sb's valence shell holds 1.93 s and 2.74 p electrons, of which the p orbital along the axis of Vzz holds 0.92 electrons, and the two across it 0.91 each on average. These counts move charge from anions to cations, so they compare only between sites with like neighbours, and to about 0.03 electron. In our tests an imbalance of under 0.2 electron followed the gradient poorly. In a few test crystals an s electron was worth about −19 mm/s of shift, and a p electron +1."]}, "run_times": {"this_property": ["r²SCAN+rVV10 single point with electric field gradients (20 atoms, 108 k-points): 18 s on 16 vCPUs (AMD EPYC).", "r²SCAN+rVV10 single point (20 atoms, 108 k-points): 21 s on 16 vCPUs (AMD EPYC).", "Together these used 10 vCPU-minutes."]}}